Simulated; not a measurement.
{"formula": "CrSeS", "space_group": "P-3m1", "property": "magnetic ground state among collinear orders", "method": {"name": "r²SCAN+rVV10", "program": "dft", "known_error": "On insulators without a U in our tests, it told rightly whether a magnet has a net moment or is an antiferromagnet in 124 of 135, missed measured ordered moments by 0.4 μB on average, and gave an order to 9 of 22 that really have none. Its competing phases and elements may have used one too. Put on one zero, their energies agreed within 0.13 meV per atom in nine of ten, but about one magnetic run in fifty ended in another state."}, "notes": ["The moments are spins alone, and a site's is that within a sphere whose radius is about 0.4 of its atom's shortest bond.", "Without a U, the gap in r²SCAN+rVV10 of a compound with moments on an open d shell can be several times too narrow."], "caution": "Some of these results are doubtful; see the notes after them.", "structure": {"cell": {"a": 3.214, "c": 12.527}, "sites": [["Cr", "2c", 0, 0, 0.2341], ["Se", "2d", "1/3", "2/3", 0.3635], ["S", "2d", "1/3", "2/3", 0.1224]], "relaxed_in": "r²SCAN+rVV10", "starting_structure": "a calculated one from the Open Quantum Materials Database"}, "values": {"magnetic_order": "antiferromagnetic", "kind_of_order_is_decided_in_this_method": false, "net_moment_μB_per_formula_unit": 0.0, "site_moments_μB": {"Cr": [1.9, -1.9], "Se": [0.07, -0.07], "S": [0.05, -0.05]}, "list_of_orders": [{"order": "the ground state's order (spins opposed in 2/3 of the Cr–Cr pairs at 3.21 Å, 1/3 at 5.57 Å, all at 5.87 Å, none at 6.66 Å and 1/3 at 6.69 Å)", "energy_meV_per_magnetic_atom": -194}, {"order": "spins opposed in 2/3 of the Cr–Cr pairs at 3.21 Å, 2/3 at 5.57 Å, none at 5.87 Å, none at 6.66 Å and 2/3 at 6.69 Å", "energy_meV_per_magnetic_atom": -154}, {"order": "spins opposed in 2/3 of the Cr–Cr pairs at 3.21 Å, 2/3 at 5.57 Å, all at 5.87 Å, none at 6.66 Å and 1/3 at 6.69 Å", "energy_meV_per_magnetic_atom": -151}, {"order": "spins opposed in 2/3 of the Cr–Cr pairs at 3.21 Å, 2/3 at 5.57 Å, all at 5.87 Å, all at 6.66 Å and 1/3 at 6.69 Å", "energy_meV_per_magnetic_atom": -150}, {"order": "parallel spins", "energy_meV_per_magnetic_atom": 0}]}, "ground_state": {"method": "r²SCAN+rVV10", "program": "dft", "energy_above_hull_meV_per_atom": 205}, "notes_on_the_results": {"notes": ["By their coarse meshes of k-points, the list's energies can be several meV off.", "The magnetic order is undecided, since the states that were compared may fill their orbitals differently. The values are for the one that ends lowest. Spins are opposed in 2/3 of the Cr–Cr pairs at 3.21 Å.", "This is the lowest state found from 30 collinear starts. The list's distances and energies, per Cr, are from rougher runs with fewer k-points, on one structure close to the final one. With the two compared states relaxed and with the full k-points, this state lies 138 meV per Cr below parallel spins. The list leaves out further states, from +3.8 up. In the list, the states at −154, −151, −150 and 0 are metals.", "This order drops a symmetry axis through the Cr ions, whose partly filled d level can then take a filling of its orbitals that parallel spins may have missed. So its difference from parallel spins may not be a coupling of the spins, and the order is in doubt.", "Parallel spins gain 85 meV per Cr over the state without moments, to which they first led, when they are relaxed from the opposed order's symmetrised structure and larger moments. That shifts atoms by up to 0.08 Å, and the gain includes any tilts or other moves that come with it. The comparison of the orders is with that state.", "In its magnetic order, a distortion strains the crystal by up to 0.7% and shifts atoms by up to 0.02 Å, which is averaged out in the structure that is given."]}}